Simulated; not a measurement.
{"material": "amorphous SiO₂/largely crystalline HfO₂ with an oxide layer of 50% V and 50% W", "family": "dipole layers between amorphous silica and largely crystalline hafnia", "design": {"dopant": "V", "codopant": "W", "share": 50}, "added_cations_1e14_per_cm2": {"V": 3.63, "W": 3.63}, "method": "Learned potentials made this structure. NEP89 quenched the two films, and PET-MAD relaxed them, and then, with every mass set to 25 u, melted the middle of the stack at 5000 K, held it at 3200 K for 4.5 ps, cooled it to 1400 K in 9 ps and then to 100 K, and relaxed it. r²SCAN at 500 eV (PAW, Γ point, dipole correction) then relaxed it for up to 12 steps, towards 0.12 eV/Å. Atoms tagged 0 stayed where the potentials put them, and those tagged 2 moved as one body. The undoped stacks' and crystalline oxides' values were calculated beforehand in the DFT code, with the same PAW files. A threshold shift is the vacuum step of a blank, which is the same stack with a layer of HfO₂, less this stack's. Each film's order is measured by the strongest Bragg peak of its outermost 12 cations, which is 1 in a perfect crystal. With only that many atoms, even a glass has a sizeable peak by chance. They are mostly atoms that are held during the melt, so either film can be less ordered nearer the layer. A cell counts only if a chain of bonds to oxygen joins the silica to the hafnia. By our own rule, a bond is within 1.25 times the sum of two covalent radii, or 3.1 Å for Ag, Cd, Hg, Tl, Pb, Bi and Po. This test wasn't applied to the blank's cells, or to those of the check against measurements.", "check_against_measurements": "This method missed its check: for six elements, differences between mean shifts were 0.32 V off, where 0.25 was allowed and predicting no change gives 0.44. That supports a large change's direction, and not its size. The other quantities are unchecked. No measured shift was compared for V. No measured shift was compared for W.", "limits": "There is no silicon channel, gate metal or fixed charge, and the layer was put at the interface by hand. The potentials have no explicit long-range electrostatics. PET-MAD's energies favour large dipoles more than r²SCAN's do, so it probably exaggerates differences between layers. The slab's free faces can set its gap. The melt's height is fixed by an assumed volume for each oxide, which the added thickness mostly repeats.", "zero_of_the_shifts": "The blank only adds HfO₂ to HfO₂, which should shift nothing, yet its vacuum step lies 0.26 ± 0.05 V from that of the stack with no layer, for an unknown cause. So the zero of these shifts is unsure by about that much, and those from the blank were mostly more negative than the measured ones. This layer's mean shift is negative from the blank and positive from the stack with no layer, so the calculation doesn't show which way it moves a threshold.", "threshold_shift_of_all_cells_V": {"mean": -0.227, "standard_error": 0.069, "cells": 107, "mean_from_the_stack_with_no_layer": 0.031}, "r2SCAN": {"vacuum_step_hafnia_less_silica_eV": -1.127, "slab_gap_eV": 2.481, "highest_filled_state_shares": {"O": 0.95, "Si": 0.0, "Hf": 0.04, "V": 0.0, "W": 0.0}, "lowest_empty_state_shares": {"O": 0.28, "Si": 0.0, "Hf": 0.02, "V": 0.63, "W": 0.07}, "threshold_shift_V": 0.151, "largest_force_left_eV_per_angstrom": 0.685, "dopants": {"V": {"effective_coordination_number": 3.88, "oxygen_bond_angstrom": 1.722, "share_of_its_oxygens_on_Si": 0.12, "share_of_its_oxygens_on_Hf": 0.5}, "W": {"effective_coordination_number": 4.68, "oxygen_bond_angstrom": 1.842, "share_of_its_oxygens_on_Si": 0.0, "share_of_its_oxygens_on_Hf": 0.71}}, "strongest_Bragg_peak_of_the_outermost": {"Hf": 1.0, "Si": 0.56}, "fewest_bonds_to_cut_to_part_the_films": 2, "Si_O_Si_bridges": 47, "oxygens_on_one_Si": 2, "O_O_bonds": 0}, "structure_from_the_learned_potentials": {"cell_angstrom": [10.5, 10.5, 31.0], "elements": "O O O O O O Si O Si Si Si O O O O O Si Si Si O O O O O O Si Si Si O O O Si O O O O Si O O O O Si O O O O Si Si O O Si Si O O Si O O O O O Si Si Si Si O O O Si O O O Si O O Hf O O Hf O Hf O O O Hf O Hf O O O O Hf O Hf Hf Hf Hf O O O O O O Hf O O O Hf O Hf O O O O Hf O O Hf Hf O O O Hf O O Hf O Hf O O O Hf Hf O O O Hf Hf O O O O Hf O O O O O V O O O V O O O O V O W O W O O O W O V O O W O O O O", "tags": "101110011011010001010010011000100001011110010000100011110011111001010101211122122221221112212111211211222111121122221212211221122111221221112221111111111111111111111111111111", "positions_angstrom": [[7.736, 2.63, 9.978], [5.072, 6.774, 6.692], [5.885, 5.738, 9.866], [7.966, 4.419, 11.891], [1.143, 8.15, 12.178], [7.881, 7.636, 6.355], [1.552, 8.604, 6.697], [5.819, 8.204, 11.055], [4.34, 5.282, 9.926], [4.148, 9.952, 6.53], [8.345, 0.167, 11.836], [3.722, 6.287, 11.055], [2.979, 3.093, 6.599], [3.59, 2.038, 12.564], [3.766, 5.393, 8.422], [9.77, 1.144, 8.787], [4.413, 2.364, 6.831], [5.798, 9.055, 12.426], [8.202, 1.289, 9.19], [4.164, 3.776, 10.518], [1.189, 4.68, 8.181], [5.832, 3.13, 6.523], [1.873, 0.11, 12.357], [2.469, 7.542, 7.562], [9.342, 5.638, 5.634], [0.825, 6.63, 11.745], [3.401, 0.518, 12.055], [9.357, 4.074, 6.08], [6.7, 7.83, 8.546], [0.802, 9.751, 7.561], [1.048, 6.586, 10.125], [0.252, 5.694, 9.042], [4.373, 0.968, 5.982], [9.897, 6.681, 8.042], [2.63, 5.498, 6.099], [8.02, 6.851, 10.628], [3.447, 0.871, 8.984], [8.425, 1.732, 12.274], [0.706, 9.827, 10.123], [6.03, 2.717, 12.066], [9.843, 6.228, 12.215], [7.42, 2.819, 6.803], [1.883, 1.278, 8.801], [3.465, 6.932, 13.71], [0.444, 3.66, 5.992], [4.423, 2.023, 8.419], [1.805, 4.212, 6.724], [0.62, 0.262, 8.8], [7.124, 9.951, 12.567], [3.784, 10.035, 8.122], [9.432, 7.019, 6.501], [6.34, 7.835, 6.969], [4.456, 9.952, 12.656], [9.676, 4.872, 9.95], [6.58, 7.196, 10.022], [1.753, 5.516, 12.464], [8.34, 2.939, 5.394], [7.462, 1.465, 7.736], [7.036, 4.944, 18.087], [3.774, 0.522, 10.494], [4.517, 3.244, 12.031], [8.831, 5.557, 11.16], [3.339, 5.807, 12.564], [3.541, 6.37, 7.147], [8.438, 3.956, 7.478], [7.963, 0.06, 10.228], [2.795, 9.296, 5.825], [7.55, 2.903, 11.566], [5.598, 9.187, 6.405], [9.747, 9.994, 12.249], [0.24, 7.899, 5.958], [0.735, 9.645, 11.726], [7.79, 3.087, 23.587], [9.992, 4.773, 18.136], [2.425, 6.499, 21.478], [5.848, 9.983, 19.913], [7.789, 10.088, 23.588], [3.951, 1.333, 24.085], [8.95, 4.858, 21.974], [1.286, 6.582, 25.18], [7.834, 1.335, 25.545], [10.318, 6.584, 23.786], [10.317, 3.084, 23.788], [7.512, 3.108, 21.468], [2.581, 4.833, 25.556], [1.286, 3.082, 25.18], [1.05, 6.445, 20.011], [8.929, 1.292, 21.952], [6.435, 1.278, 21.709], [7.833, 4.834, 25.543], [6.54, 3.081, 25.174], [4.001, 6.343, 20.184], [9.203, 4.833, 24.072], [5.49, 5.012, 19.43], [7.297, 8.523, 18.132], [7.565, 10.036, 21.38], [0.14, 1.332, 25.6], [3.637, 4.572, 21.961], [0.168, 1.427, 18.709], [5.394, 1.332, 25.606], [1.82, 7.387, 16.383], [4.523, 6.437, 16.18], [1.286, 10.081, 25.18], [0.139, 4.834, 25.602], [2.54, 6.586, 23.599], [6.422, 8.263, 21.69], [10.285, 4.808, 20.277], [6.498, 5.062, 21.253], [2.116, 1.72, 18.638], [10.316, 10.082, 23.789], [1.23, 1.731, 21.739], [3.695, 1.468, 21.998], [5.064, 10.082, 23.793], [6.54, 6.581, 25.174], [2.581, 1.336, 25.557], [5.393, 8.331, 25.605], [4.862, 8.247, 20.312], [9.204, 1.333, 24.073], [3.465, 2.782, 19.953], [2.538, 3.087, 23.597], [7.791, 6.586, 23.587], [7.694, 6.656, 21.503], [3.566, 8.913, 15.65], [2.581, 8.335, 25.554], [3.953, 8.332, 24.083], [9.012, 8.335, 21.981], [10.293, 8.166, 20.237], [5.393, 4.832, 25.605], [7.832, 8.334, 25.542], [3.691, 8.478, 18.491], [1.952, 10.266, 21.588], [4.952, 1.346, 20.304], [0.139, 8.331, 25.602], [5.064, 3.082, 23.793], [6.275, 7.127, 19.268], [6.54, 10.081, 25.175], [9.204, 8.332, 24.072], [1.21, 4.702, 21.859], [8.605, 4.91, 15.667], [8.42, 8.96, 19.667], [5.065, 6.581, 23.791], [3.951, 4.832, 24.084], [2.538, 10.088, 23.598], [2.687, 4.879, 15.394], [9.029, 6.473, 20.008], [4.228, 4.444, 17.913], [7.096, 10.449, 17.43], [9.664, 1.318, 20.124], [8.576, 7.295, 17.232], [2.939, 0.202, 19.888], [2.365, 2.774, 16.984], [3.139, 6.561, 15.422], [3.671, 8.388, 21.898], [6.024, 8.402, 16.488], [7.275, 2.517, 16.791], [4.243, 4.528, 12.978], [3.63, 3.767, 16.481], [8.214, 0.789, 19.636], [2.308, 8.853, 17.459], [4.846, 1.389, 18.145], [6.072, 1.314, 16.8], [1.311, 3.426, 19.828], [5.649, 0.258, 15.252], [0.865, 8.692, 18.492], [2.367, 3.19, 21.472], [9.087, 3.105, 20.179], [5.204, 9.058, 15.229], [0.092, 10.253, 20.647], [4.788, 2.75, 15.823], [8.573, 5.44, 17.279], [2.193, 0.113, 17.186], [5.804, 8.19, 13.809], [1.272, 8.302, 21.633], [6.053, 3.062, 19.962]]}, "structure_after_r2SCAN": {"cell_angstrom": [10.5, 10.5, 31.0], "elements": "O O O O O O Si O Si Si Si O O O O O Si Si Si O O O O O O Si Si Si O O O Si O O O O Si O O O O Si O O O O Si Si O O Si Si O O Si O O O O O Si Si Si Si O O O Si O O O Si O O Hf O O Hf O Hf O O O Hf O Hf O O O O Hf O Hf Hf Hf Hf O O O O O O Hf O O O Hf O Hf O O O O Hf O O Hf Hf O O O Hf O O Hf O Hf O O O Hf Hf O O O Hf Hf O O O O Hf O O O O O V O O O V O O O O V O W O W O O O W O V O O W O O O O", "tags": "101110011011010001010010011000100001011110010000100011110011111001010101211122122221221112212111211211222111121122221212211221122111221221112221111111111111111111111111111111", "positions_angstrom": [[7.737, 2.644, 9.952], [5.072, 6.774, 6.692], [5.882, 5.772, 9.891], [7.939, 4.453, 11.87], [1.108, 8.164, 12.176], [7.881, 7.636, 6.355], [1.552, 8.604, 6.697], [5.904, 8.192, 11.16], [4.344, 5.288, 9.935], [4.148, 9.952, 6.53], [8.35, 0.226, 11.845], [3.731, 6.271, 11.095], [2.979, 3.093, 6.599], [3.638, 1.975, 12.557], [3.766, 5.393, 8.422], [9.77, 1.144, 8.787], [4.413, 2.364, 6.831], [5.857, 9.069, 12.541], [8.202, 1.289, 9.19], [4.167, 3.768, 10.498], [1.189, 4.68, 8.181], [5.832, 3.13, 6.523], [1.884, 0.101, 12.341], [2.469, 7.542, 7.562], [9.342, 5.638, 5.634], [0.84, 6.631, 11.777], [3.432, 0.452, 12.055], [9.357, 4.074, 6.08], [6.7, 7.83, 8.546], [0.802, 9.751, 7.561], [1.066, 6.534, 10.158], [0.252, 5.694, 9.042], [4.373, 0.968, 5.982], [9.897, 6.681, 8.042], [2.63, 5.498, 6.099], [8.068, 6.865, 10.59], [3.447, 0.871, 8.984], [8.482, 1.799, 12.242], [0.69, 9.828, 10.122], [6.044, 2.707, 12.03], [9.865, 6.177, 12.217], [7.42, 2.819, 6.803], [1.883, 1.278, 8.801], [3.702, 6.793, 13.856], [0.444, 3.66, 5.992], [4.423, 2.023, 8.419], [1.805, 4.212, 6.724], [0.62, 0.262, 8.8], [7.081, 10.113, 12.578], [3.784, 10.035, 8.122], [9.432, 7.019, 6.501], [6.34, 7.835, 6.969], [4.44, 9.858, 12.686], [9.676, 4.856, 9.933], [6.602, 7.221, 10.048], [1.798, 5.615, 12.594], [8.34, 2.939, 5.394], [7.462, 1.465, 7.736], [8.154, 4.522, 18.696], [3.789, 0.488, 10.487], [4.522, 3.199, 11.998], [8.844, 5.56, 11.139], [3.396, 5.799, 12.618], [3.541, 6.37, 7.147], [8.438, 3.956, 7.478], [7.973, 0.073, 10.238], [2.795, 9.296, 5.825], [7.557, 2.93, 11.537], [5.598, 9.187, 6.405], [9.736, 10.018, 12.26], [0.24, 7.899, 5.958], [0.721, 9.66, 11.725], [8.824, 2.706, 24.148], [11.121, 4.364, 18.716], [3.458, 6.127, 22.024], [6.813, 9.63, 20.548], [8.823, 9.707, 24.149], [4.985, 0.952, 24.645], [9.981, 4.462, 22.541], [2.32, 6.201, 25.74], [8.868, 0.954, 26.106], [11.352, 6.203, 24.347], [11.351, 2.703, 24.349], [8.535, 2.712, 22.008], [3.615, 4.452, 26.117], [2.32, 2.701, 25.741], [2.078, 6.043, 20.572], [9.962, 0.91, 22.479], [7.479, 0.909, 22.243], [8.867, 4.453, 26.104], [7.575, 2.7, 25.735], [5.033, 5.937, 20.724], [10.237, 4.452, 24.633], [6.514, 4.613, 19.922], [8.297, 8.078, 18.536], [8.577, 9.637, 21.885], [1.174, 0.951, 26.161], [4.662, 4.195, 22.537], [1.192, 1.073, 19.253], [6.428, 0.95, 26.166], [3.001, 7.215, 16.68], [5.545, 6.452, 15.843], [2.321, 9.7, 25.741], [1.173, 4.453, 26.163], [3.574, 6.205, 24.159], [7.467, 7.809, 22.158], [11.325, 4.406, 20.852], [7.541, 4.713, 21.718], [3.173, 1.395, 19.199], [11.35, 9.701, 24.35], [2.28, 1.34, 22.386], [4.753, 1.133, 22.552], [6.098, 9.701, 24.354], [7.574, 6.2, 25.734], [3.615, 0.955, 26.118], [6.427, 7.95, 26.166], [5.894, 7.854, 20.84], [10.238, 0.952, 24.633], [4.51, 2.498, 20.512], [3.572, 2.706, 24.158], [8.825, 6.205, 24.148], [8.776, 6.242, 22.091], [4.874, 8.934, 16.507], [3.615, 7.954, 26.115], [4.987, 7.951, 24.644], [10.034, 7.969, 22.505], [11.305, 7.78, 20.72], [6.427, 4.451, 26.166], [8.867, 7.953, 26.103], [4.673, 8.17, 19.075], [2.951, 9.872, 22.149], [5.966, 0.994, 20.85], [1.173, 7.95, 26.163], [6.098, 2.701, 24.354], [7.17, 6.787, 19.572], [7.574, 9.7, 25.735], [10.238, 7.951, 24.633], [2.237, 4.321, 22.446], [9.682, 4.465, 16.254], [9.397, 8.536, 20.121], [6.099, 6.2, 24.352], [4.985, 4.451, 24.645], [3.572, 9.707, 24.159], [3.744, 4.556, 15.818], [10.06, 6.067, 20.554], [5.371, 4.24, 18.211], [7.752, 10.0, 18.062], [10.677, 0.926, 20.634], [9.689, 6.848, 17.805], [3.916, -0.118, 20.474], [3.285, 2.628, 17.64], [3.989, 6.252, 15.543], [4.693, 7.994, 22.437], [7.469, 7.972, 16.54], [8.094, 2.063, 17.36], [4.228, 4.457, 12.965], [4.585, 3.43, 16.948], [9.232, 0.382, 20.134], [3.364, 8.567, 17.959], [5.624, 1.053, 18.676], [6.871, 0.894, 17.299], [2.308, 2.985, 20.456], [6.862, -0.072, 15.629], [1.915, 8.223, 18.956], [3.397, 2.801, 22.067], [10.086, 2.723, 20.718], [6.295, 8.752, 15.633], [1.105, 9.87, 21.165], [5.584, 2.245, 16.297], [9.683, 5.005, 17.866], [3.107, -0.181, 17.769], [6.1, 8.236, 13.918], [2.275, 7.919, 22.148], [7.084, 2.676, 20.478]]}, "notes_on_the_results": {"note": "This is one small cell. Its step scatters from cell to cell by 0.6 to 1.2 V, depending on the layer, so only the mean of many is a prediction. A state's shares are as the DFT code divides it among the atoms, and another division would give other shares. In 26 of the 107 cells in the mean, cutting 3 bonds or fewer would part the two films. The other 81 have a mean shift of −0.27 ± 0.08 V."}, "run_times": ["melt and quench of 2 cells with the learned potential PET-MAD, 64 runs (174 atoms): 2,150 to 5,982 s each on 4 vCPUs (AMD EPYC, Intel Xeon).", "r²SCAN relaxation, 128 runs (174 atoms): 134 to 1,128 s each on 16 vCPUs (AMD EPYC, Intel Xeon).", "HSE06 single point (174 atoms): 727 s on 16 vCPUs (AMD EPYC)."]}